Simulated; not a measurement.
{"conductor": "Cu (fcc)", "boundary": "Σ5 (001) twist boundary", "disorientation_deg": 36.9, "guest": "Si", "series": ["The resistance that guests add to the Σ5 (001) twist boundary of Cu (fcc)", "The resistance that Si adds to conductors' grain boundaries"], "method": "Landauer transmission at zero bias between two semi-infinite perfect crystals, from plane-wave PAW DFT in our DFT code, in r²SCAN, PBEsol and LAK (the meta-GGA of Lebeda, Aschebrock and Kümmel), all on one structure. The junction's potential comes from a slab of 140 atoms, with about 15 Å or more of each crystal, k-points that span 38 Å or more, a Gaussian smearing of 0.1 eV and no search for lower electronic states. Each crystal's potential comes from a bulk run of its own. The plane waves fade out smoothly around 450 eV in r²SCAN, 360 eV in PBEsol and 570 eV in LAK. The conductance per area, G, is averaged over the electrons' energies at 300 K, with the atoms at rest, and is summed over 1,168 inequivalent k-points in r²SCAN, which the program refined. With G₁ and G₂ the perfect crystals' ballistic conductances, the specific resistance is 1/G − (1/G₁ + 1/G₂)/2, a formula that takes the arriving electrons' directions to be randomised. 1 fΩ m² is 10⁻¹⁵ Ω m². Those sizes and methods are of the cell with 3.13 guests per nm². The clean boundary has the same cutoffs, in its own repeat.", "structure_found_by": "The clean boundary is flat, ordered and at 0 K. 11,328 trials on interatomic potentials, ranked by the learned potential PET-MAD, proposed its forms. r²SCAN relaxed the best in a periodic bicrystal, whose boundaries are about 14 Å apart, and this is the lowest that ended soundly, or the simplest that ties with it. It was then set between two perfect crystals at r²SCAN's lattice, which were held at the offset of that bicrystal's grains, and r²SCAN relaxed the 22 Å between them again, in a slab with about 7 Å or more of each. At 1.56 guests per nm², a learned potential proposed the guest's sites, r²SCAN relaxed 11 of them, and the lowest sound one was taken. Each denser cell starts from that site in a smaller repeat, with no new search, so it needn't be the lowest form at its coverage, and whether it would form wasn't calculated. Every cell was relaxed as a bicrystal with guests at one of its two boundaries, whose grains could part and slide, and then between perfect crystals as the clean one was. The guests are an ordered array, and not a random one. The dilute guest had no moment over 0.1 μB, so no cell has spin.", "tests": "On 15 ordered grain boundaries in 11 conductors, 25 Å of each crystal in the slab changed the resistance by at most 0.5%. Relaxing a region about 10 Å thicker around each of those boundaries changed its resistance by at most 2%. As a second code, SIESTA with TBtrans repeated 200 of our smaller ordered boundaries in PBEsol, on the same structures and by the same formula. Of those, 95 had a guest, and 183 were drawn at random. It gave no result on 2 more. Our DFT code's whole resistance differed from SIESTA's by a median 1.3%, and by at most 20%. In seven null tests, in which the guest was the host's own atom in a shaken supercell, the resistance came within 1.5% of the clean boundary's, and our margin for a real change is twice that. Without the refined run, what the guests add in the main method moved by a median 0.2% of the clean boundary's resistance, and by at most 3%, in 51 cells of 19 cases. A null test at copper's coherent twin was then 3.6% off, so without that run the margin is 7% at a boundary that reflects under a tenth.", "lab_check": "We found no usable measurement of what a known amount of an impurity adds to a boundary's resistance. On elemental metals' clean boundaries this method missed its lab check, as in earlier studies, since real polycrystals resisted up to several times as much.", "the_dilute_site": {"about": "In r²SCAN, PBEsol and RPBE, on r²SCAN's structures, scaled to each method's lattice, at a fixed length and at 0 K. A negative energy favours the boundary over the guest's lowest site in the bulk. In 20 tests, twice the area moved such an energy by about 0.04 eV on average (3 to 6% of the mean size), and by 0.2 eV at most. The lab check above isn't of these energies.", "sort": "in place of Cu", "distance_from_the_boundary's_plane_A": 1.16, "segregation_energy_eV": {"r²SCAN": -0.14, "PBEsol": -0.15, "RPBE": -0.14}}, "by_coverage": [{"guests_per_nm2": 1.56, "guests'_spacing_along_their_rows_and_between_those_A": [8.0, 8.0], "doubts": ["Some of these results are doubtful; see the notes after them."], "results": {"r²SCAN": {"specific_resistance_fOhm_m2": 0.216, "conductance_per_fOhm_m2": 0.8932, "perfect_crystal's_ballistic_conductance_per_fOhm_m2": 1.11, "percent_of_channels_reflected": 19.3, "percent_that_must_reflect_for_want_of_a_channel_at_the_same_wavevector_of_this_cell": 2.0, "program's_estimate_of_the_k_sum's_error_in_the_conductance_percent": 0.5}, "PBEsol": {"specific_resistance_fOhm_m2": 0.21, "conductance_per_fOhm_m2": 0.8996, "perfect_crystal's_ballistic_conductance_per_fOhm_m2": 1.11, "percent_of_channels_reflected": 18.9, "percent_that_must_reflect_for_want_of_a_channel_at_the_same_wavevector_of_this_cell": 2.0, "program's_estimate_of_the_k_sum's_error_in_the_conductance_percent": 0.4}, "LAK": {"specific_resistance_fOhm_m2": 0.224, "conductance_per_fOhm_m2": 0.8852, "perfect_crystal's_ballistic_conductance_per_fOhm_m2": 1.1, "percent_of_channels_reflected": 19.9, "percent_that_must_reflect_for_want_of_a_channel_at_the_same_wavevector_of_this_cell": 2.0, "program's_estimate_of_the_k_sum's_error_in_the_conductance_percent": 0.5}}, "clean_boundary's_specific_resistance_fOhm_m2": {"r²SCAN": 0.158, "PBEsol": 0.16, "LAK": 0.156}, "added_resistance_fOhm_m2": {"r²SCAN": 0.058, "PBEsol": 0.05, "LAK": 0.068}, "added_as_percent_of_the_clean": {"r²SCAN": 37, "PBEsol": 31, "LAK": 43}, "agreement": "All 3 methods with a value have it raise the resistance, by 31% to 43%.", "in_r²SCAN": {"guest's_neighbours_within_1.25_times_its_shortest_bonds_A": {"Cu": [2.31, 2.41, 2.42, 2.45, 2.46, 2.47, 2.47, 2.49, 2.57, 2.64]}, "widening_over_the_clean_boundary_A": 0.02, "grains'_slide_from_the_start_A": 0.14, "largest_change_in_a_distance_under_3.5_A_from_the_start_A": 0.11, "guest's_Bader_charge_e": 0.17}, "notes_on_the_results": {"doubts": ["In r²SCAN and PBEsol and LAK this cell or the clean one lacks the second, refined self-consistent run, so their difference is less sure."]}}, {"guests_per_nm2": 3.13, "guests'_spacing_along_their_rows_and_between_those_A": [5.7, 5.7], "doubts": ["Some of these results are doubtful; see the notes after them."], "results": {"r²SCAN": {"specific_resistance_fOhm_m2": 0.302, "conductance_per_fOhm_m2": 0.8294, "perfect_crystal's_ballistic_conductance_per_fOhm_m2": 1.11, "percent_of_channels_reflected": 25.0, "percent_that_must_reflect_for_want_of_a_channel_at_the_same_wavevector_of_this_cell": 5.0, "program's_estimate_of_the_k_sum's_error_in_the_conductance_percent": 0.4}, "PBEsol": {"specific_resistance_fOhm_m2": 0.29, "conductance_per_fOhm_m2": 0.8395, "perfect_crystal's_ballistic_conductance_per_fOhm_m2": 1.11, "percent_of_channels_reflected": 24.4, "percent_that_must_reflect_for_want_of_a_channel_at_the_same_wavevector_of_this_cell": 5.0, "program's_estimate_of_the_k_sum's_error_in_the_conductance_percent": 0.3}, "LAK": {"specific_resistance_fOhm_m2": 0.318, "conductance_per_fOhm_m2": 0.8173, "perfect_crystal's_ballistic_conductance_per_fOhm_m2": 1.1, "percent_of_channels_reflected": 26.0, "percent_that_must_reflect_for_want_of_a_channel_at_the_same_wavevector_of_this_cell": 5.0, "program's_estimate_of_the_k_sum's_error_in_the_conductance_percent": 0.4}}, "clean_boundary's_specific_resistance_fOhm_m2": {"r²SCAN": 0.158, "PBEsol": 0.16, "LAK": 0.156}, "added_resistance_fOhm_m2": {"r²SCAN": 0.144, "PBEsol": 0.13, "LAK": 0.161}, "added_as_percent_of_the_clean": {"r²SCAN": 91, "PBEsol": 81, "LAK": 103}, "agreement": "All 3 methods with a value have it raise the resistance, by 81% to 103%.", "in_r²SCAN": {"guest's_neighbours_within_1.25_times_its_shortest_bonds_A": {"Cu": [2.31, 2.38, 2.39, 2.39, 2.4, 2.42, 2.42, 2.42, 2.44]}, "widening_over_the_clean_boundary_A": 0.01, "grains'_slide_from_the_start_A": 0.49, "largest_change_in_a_distance_under_3.5_A_from_the_start_A": 0.53, "guest's_Bader_charge_e": 0.2}, "notes_on_the_results": {"doubts": ["From its start at the searched site the grains slid by 0.5 Å, and neighbours' distances changed by up to 0.5 Å. So the boundary has changed its form, and the added resistance includes that.", "In r²SCAN and PBEsol and LAK this cell or the clean one lacks the second, refined self-consistent run, so their difference is less sure."]}}], "the_boundary": {"about": "In r²SCAN, for the clean boundary in the periodic bicrystal. A bond joins atoms within 3.05 Å. An atom is disturbed if its neighbours lie, as a root mean square, over a tenth of the shortest bond from their places in either grain.", "lattice_constants_A": [3.576, 3.576, 3.576], "energy_J_m2": 0.824, "excess_volume_A3_per_A2": 0.3, "repeat's_area_A2": 32.0, "the_boundary's_plane_is": "no mirror or glide plane", "disturbed_atoms_per_nm2": 31.3, "net_bonds_missing_per_nm2": 25.0, "shortest_distances_A": {"bicrystal": {"Cu–Cu": 2.35}, "bulk": {"Cu–Cu": 2.53}}}, "structure_at_3.13_guests_per_nm2": {"guest's_place_among_the_atoms_between_counted_from_0": 34, "repeat_in_the_plane_A": [[5.6536, 0.0, 0.0], [0.0, 5.6536, 0.0]], "lower_crystal": {"fills_the_heights_below_A": 2.837, "vectors_A": [[-1.1307, 2.2614, 0.0], [-2.2614, -1.1307, 0.0], [1.6961, -0.5654, 1.7878]], "atoms_A": [["Cu", 2.519, 1.962, 5.519]]}, "atoms_between_A": [["Cu", 0.823, 2.527, 3.733], ["Cu", 4.215, 1.396, 3.734], ["Cu", 1.954, 0.265, 3.736], ["Cu", 5.346, 4.789, 3.733], ["Cu", 3.084, 3.658, 3.734], ["Cu", 2.52, 1.963, 5.526], ["Cu", 0.256, 0.831, 5.526], ["Cu", 3.651, 5.351, 5.527], ["Cu", 1.387, 4.222, 5.526], ["Cu", 4.782, 3.093, 5.525], ["Cu", 1.952, 0.264, 7.309], ["Cu", 4.216, 1.395, 7.314], ["Cu", 0.824, 2.526, 7.317], ["Cu", 3.084, 3.658, 7.316], ["Cu", 5.347, 4.788, 7.32], ["Cu", 2.518, 1.958, 9.098], ["Cu", 3.645, 5.359, 9.1], ["Cu", 4.779, 3.085, 9.1], ["Cu", 0.26, 0.829, 9.106], ["Cu", 1.394, 4.225, 9.108], ["Cu", 5.327, 4.783, 10.867], ["Cu", 0.827, 2.522, 10.89], ["Cu", 3.089, 3.642, 10.891], ["Cu", 1.971, 0.28, 10.907], ["Cu", 4.209, 1.4, 10.908], ["Cu", 1.342, 4.246, 12.614], ["Cu", 0.244, 0.826, 12.643], ["Cu", 3.652, 5.283, 12.69], ["Cu", 4.83, 3.09, 12.731], ["Cu", 2.549, 2.005, 12.749], ["Cu", 5.609, 5.034, 14.607], ["Cu", 1.024, 1.88, 14.697], ["Cu", 2.44, 4.06, 14.703], ["Cu", 3.382, 0.79, 14.769], ["Si", 4.504, 2.9, 15.007], ["Cu", 1.678, 0.1, 16.483], ["Cu", 0.591, 3.524, 16.562], ["Cu", 5.115, 1.201, 16.562], ["Cu", 3.964, 4.664, 16.572], ["Cu", 2.786, 2.369, 16.586], ["Cu", 3.384, 0.671, 18.351], ["Cu", 1.132, 1.797, 18.357], ["Cu", 2.256, 4.08, 18.357], ["Cu", 4.526, 2.937, 18.359], ["Cu", 0.009, 5.202, 18.363], ["Cu", 2.827, 2.374, 20.138], ["Cu", 3.958, 4.632, 20.141], ["Cu", 5.084, 1.241, 20.142], ["Cu", 1.698, 0.111, 20.153], ["Cu", 0.566, 3.499, 20.143], ["Cu", 4.522, 2.937, 21.93], ["Cu", 3.393, 0.677, 21.929], ["Cu", 2.263, 4.066, 21.93], ["Cu", 1.13, 1.807, 21.929], ["Cu", -0.001, 5.197, 21.928], ["Cu", 0.565, 3.503, 23.719], ["Cu", 5.09, 1.24, 23.719], ["Cu", 3.956, 4.633, 23.719], ["Cu", 2.826, 2.37, 23.72], ["Cu", 1.695, 0.109, 23.718]], "upper_crystal": {"fills_the_heights_above_A": 24.616, "vectors_A": [[-2.2614, 1.1307, 0.0], [-1.1307, -2.2614, 0.0], [1.6961, 0.5654, 1.7878]], "atoms_A": [["Cu", 2.827, 2.371, 20.147]]}}, "run_times": ["r²SCAN relaxation between two leads, in our DFT code (100 atoms): 19 s on one H200.", "r²SCAN relaxation of a bicrystal and its third vector, in our DFT code, 2 runs (150 atoms): 115 to 271 s each on 32 vCPUs (AMD EPYC, AMD EPYC 9755).", "r²SCAN relaxation between two leads, in our DFT code, 2 runs (100 to 200 atoms): 227 to 306 s each on 32 vCPUs (AMD EPYC, Intel Xeon).", "r²SCAN transmission in our DFT code, 2 runs (140 to 280 atoms): 1,951 to 11,524 s each on 32 vCPUs (Intel Xeon).", "PBEsol transmission in our DFT code, 2 runs (140 to 280 atoms): 2,868 to 4,477 s each on 32 vCPUs (AMD EPYC 9755, Intel Xeon).", "LAK transmission in our DFT code, in which at least one calculation stopped for want of memory (280 atoms): 3,432 s on 32 vCPUs (Intel Xeon).", "LAK transmission in our DFT code, 2 runs (140 to 280 atoms): 198 to 433 s each on one H100.", "LAK transmission in our DFT code (140 atoms): 1,761 s on 32 vCPUs (AMD EPYC).", "r²SCAN relaxation of a bicrystal and its third vector, in our DFT code, 2 runs (75 atoms): 81 to 994 s each on 16 vCPUs (AMD EPYC, Intel Xeon).", "r²SCAN transmission in our DFT code (140 atoms): 144 s on one H100.", "PBEsol transmission in our DFT code (140 atoms): 117 s on one H100."]}